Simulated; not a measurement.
{"formula": "PdCl3", "space_group": "C2/c", "property": "spin–orbit splittings at the band edges", "method": {"name": "r²SCAN with spin–orbit coupling", "program": "dft", "known_error": "In our tests on 11 semiconductors with no atom heavier than tellurium, r²SCAN's split-off energies were typically 5% under the measured ones (in Carrier and Wei, arXiv:cond-mat/0403409), while its gaps are usually too narrow, and its spin splittings have had only one test against measurement (Sakano et al., arXiv:1205.3005)."}, "notes": ["The bands, and so the gap, were made self-consistent with spin–orbit coupling, with no atom moved.", "The crystal has an inversion, which with time reversal keeps every level twofold, so no band's spins are split.", "Coordinates of k are in the reciprocal axes of the conventional cell."], "caution": "The crystal's structure or ground state is in some doubt; see the notes after the results.", "values": {"r²SCAN_gap_without_the_coupling_eV": 0.74, "r²SCAN_gap_with_the_coupling_eV": 0.73, "valence_top_at": "near k = (0.11, 0, 0.08)", "conduction_bottom_at": "zone-boundary point k = (0, 1, 0)", "valence_spin_splitting_meV": 0, "valence_spin_splitting_coefficient_α_eV_Å": 0, "conduction_spin_splitting_meV": 0, "conduction_spin_splitting_coefficient_α_eV_Å": 0}, "structure": {"cell": {"a": 6.195, "b": 10.49, "c": 11.597, "beta": 100.83}, "sites": [["Pd", "4c", 0.25, 0.25, 0], ["Pd", "4e", 0, 0.5854, 0.25], ["Cl", "8f", 0.097, 0.2504, 0.6188], ["Cl", "8f", 0.124, 0.4283, 0.1369], ["Cl", "8f", 0.1561, 0.0924, 0.1237]], "relaxed_in": "r²SCAN", "starting_structure": "a guess, made by putting other elements into another crystal's structure, and relaxing or resizing it with learned potentials"}, "ground_state": {"method": "r²SCAN", "program": "dft", "energy_above_hull_meV_per_atom": 0, "magnetic_order": "none"}, "notes_on_the_results": {"notes": ["Without the coupling, neither edge is a threefold level that lies clear of the other bands, so no split-off energy is given.", "The remaining notes are on the crystal's structure and ground state.", "In our tests on compounds of Rh, Ir, Pd, Pt or Au with oxygen or a halogen, so narrow a gap in r²SCAN was typically 45 to 65% narrower than HSE06's, which may itself be too wide."]}, "run_times": {"this_property": ["r²SCAN+SOC single point with band energies (16 atoms, 45 k-points, with a search for the band edges over many further k-points): 11 s on 16 vCPUs (AMD EPYC)."]}}